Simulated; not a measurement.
{"material": "amorphous SiO₂/largely crystalline HfO₂ with an oxide layer of 75% Sn and 25% Tc", "family": "dipole layers between amorphous silica and largely crystalline hafnia", "design": {"dopant": "Tc", "codopant": "Sn", "share": 75}, "added_cations_1e14_per_cm2": {"Sn": 5.44, "Tc": 1.81}, "method": "Learned potentials made this structure. NEP89 quenched the two films, and PET-MAD relaxed them, and then, with every mass set to 25 u, melted the middle of the stack at 5000 K, held it at 3200 K for 4.5 ps, cooled it to 1400 K in 9 ps and then to 100 K, and relaxed it. r²SCAN at 500 eV (PAW, Γ point, dipole correction) then relaxed it for up to 12 steps, towards 0.12 eV/Å. Atoms tagged 0 stayed where the potentials put them, and those tagged 2 moved as one body. The undoped stacks' and crystalline oxides' values were calculated beforehand in the DFT code, with the same PAW files. A threshold shift is the vacuum step of a blank, which is the same stack with a layer of HfO₂, less this stack's. In trials with Tc alone, no chain of bonds joined the silica to the hafnia in 8 of 11 cells. The shift of such a cell is that of two separate faces with the oxide between them, and not of a bonded gate stack.", "check_against_measurements": "This method missed its check: for six elements, differences between mean shifts were 0.32 V off, where 0.25 was allowed and predicting no change gives 0.44. That supports a large change's direction, and not its size. The other quantities are unchecked. No measured shift was compared for Sn. No measured shift was compared for Tc.", "limits": "There is no silicon channel, gate metal or fixed charge, and the layer was put at the interface by hand. The potentials have no explicit long-range electrostatics. PET-MAD's energies favour large dipoles more than r²SCAN's do, so it probably exaggerates differences between layers. The slab's free faces can set its gap. The melt's height is fixed by an assumed volume for each oxide, which the added thickness mostly repeats.", "note": "This is one small glass. Its step scatters from glass to glass by 0.6 to 1.2 V, depending on the layer, so only the mean of many is a prediction. A state's shares are as the DFT code divides it among the atoms, and another division would give other shares.", "zero_of_the_shifts": "The blank only adds HfO₂ to HfO₂, which should shift nothing, yet its vacuum step lies 0.26 ± 0.05 V from that of the stack with no layer, for an unknown cause. So the zero of these shifts is unsure by about that much, and those from the blank were mostly more negative than the measured ones.", "threshold_shift_of_all_cells_V": {"mean": 0.016, "standard_error": 0.079, "cells": 110, "mean_from_the_stack_with_no_layer": 0.303}, "r2SCAN": {"vacuum_step_hafnia_less_silica_eV": -0.985, "slab_gap_eV": 1.065, "highest_filled_state_shares": {"O": 0.96, "Si": 0.0, "Hf": 0.04, "Tc": 0.0, "Sn": 0.0}, "lowest_empty_state_shares": {"O": 0.45, "Si": 0.0, "Hf": 0.03, "Tc": 0.51, "Sn": 0.0}, "threshold_shift_V": 0.101, "largest_force_left_eV_per_angstrom": 0.268, "dopants": {"Sn": {"effective_coordination_number": 5.12, "oxygen_bond_angstrom": 2.047, "share_of_its_oxygens_on_Si": 0.08, "share_of_its_oxygens_on_Hf": 0.76}, "Tc": {"effective_coordination_number": 4.13, "oxygen_bond_angstrom": 1.743, "share_of_its_oxygens_on_Si": 0.0, "share_of_its_oxygens_on_Hf": 0.56}}, "Si_O_Si_bridges": 47, "oxygens_on_one_Si": 2, "O_O_bonds": 0}, "structure_from_the_learned_potentials": {"cell_angstrom": [10.5, 10.5, 30.0], "elements": "O Si O O O O Si O O O Si O O Si O O Si Si Si O O Si O O O Si Si O Si O O O Si O O Si Si O O Si O Si O Si O O O O Si Si O O Si O O Si O O Si O O O O O O O Si O O O Si O O O Hf O O O O O Hf O O Hf O O Hf O O O Hf O O O Hf O O O Hf O Hf O O O O O O O O O O O Hf O O Hf Hf Hf O O Hf O O Hf Hf Hf Hf Hf Hf Hf O O O Hf Hf Hf O O O O O O Hf O O Tc O Sn O O Sn O O Sn O O Tc O O O O O O O O O O Sn O Sn Sn", "tags": "010010001011001101110100101100110100100110001000000100100001011101101111112212221112112212212112212111222112122222112122222121222111111121111212111111111111111111111111111", "positions_angstrom": [[7.891, 5.193, 6.327], [9.305, 1.835, 10.392], [6.822, 0.282, 8.057], [1.609, 0.13, 8.008], [1.918, 1.427, 10.268], [0.536, 1.276, 5.886], [8.693, 3.921, 6.991], [8.406, 7.182, 8.028], [3.419, 9.402, 11.801], [0.491, 7.145, 7.921], [8.865, 4.709, 10.092], [7.788, 1.762, 9.871], [2.058, 3.404, 5.377], [9.74, 7.282, 8.967], [9.751, 6.093, 10.103], [6.996, 8.834, 9.92], [4.563, 2.6, 8.266], [2.312, 8.283, 11.538], [3.694, 4.084, 10.748], [7.365, 5.093, 10.55], [5.439, 8.671, 7.76], [9.839, 9.396, 11.158], [3.94, 5.146, 5.239], [1.858, 6.798, 5.648], [2.937, 5.139, 9.797], [4.308, 0.776, 5.937], [5.998, 5.898, 10.878], [0.826, 8.955, 11.624], [6.03, 9.64, 8.911], [7.02, 7.79, 5.854], [6.026, 9.778, 12.163], [4.106, 1.277, 11.937], [7.302, 1.797, 8.323], [9.765, 8.747, 9.661], [4.41, 7.724, 5.493], [0.564, 7.515, 6.324], [7.012, 8.629, 11.535], [9.622, 7.086, 5.697], [4.414, 2.258, 5.188], [2.558, 1.813, 11.739], [9.655, 0.524, 11.28], [1.221, 1.483, 8.81], [6.127, 2.892, 8.364], [3.434, 6.524, 5.974], [4.964, 4.796, 11.491], [3.928, 3.719, 7.311], [5.436, 10.142, 5.58], [4.317, 1.161, 7.529], [8.194, 6.815, 6.448], [3.628, 3.622, 5.722], [8.135, 2.38, 7.039], [2.424, 7.387, 12.906], [0.884, 2.815, 6.306], [3.536, 6.479, 7.584], [10.136, 1.596, 9.032], [1.424, 10.497, 6.386], [8.848, 4.271, 8.552], [2.868, 0.084, 5.649], [5.616, 8.594, 6.144], [9.469, 3.401, 10.928], [0.703, 9.109, 6.067], [6.424, 7.139, 11.856], [2.696, 3.434, 11.831], [4.906, 10.33, 9.849], [10.112, 3.799, 6.218], [4.072, 2.838, 9.768], [3.564, 6.51, 9.212], [1.507, 2.741, 7.823], [5.155, 6.547, 9.633], [8.564, 8.782, 11.999], [4.659, 10.344, 11.456], [2.699, 7.623, 10.083], [8.388, 3.351, 19.014], [0.146, 2.84, 20.318], [10.144, 0.517, 23.282], [8.396, 9.901, 22.995], [10.174, 0.318, 21.248], [6.644, 9.579, 24.807], [8.395, 7.177, 22.803], [8.392, 1.927, 22.796], [1.293, 4.638, 16.478], [4.878, 1.742, 19.896], [7.992, 6.194, 19.112], [4.893, 8.431, 24.384], [3.165, 5.27, 16.877], [3.183, 5.212, 21.226], [1.393, 8.433, 24.388], [1.393, 4.654, 22.998], [10.28, 8.442, 17.084], [4.893, 9.902, 22.992], [8.393, 3.178, 24.382], [10.257, 0.635, 16.724], [8.394, 4.652, 22.996], [6.548, 4.698, 16.091], [6.148, 6.932, 19.601], [3.145, 1.886, 24.751], [3.148, 7.137, 24.76], [7.319, 2.94, 14.102], [6.644, 5.766, 23.286], [4.302, 8.186, 19.534], [1.387, 9.816, 17.432], [5.124, 0.643, 15.684], [4.891, 4.654, 22.996], [6.64, 7.138, 24.755], [6.643, 1.886, 24.749], [4.996, 4.524, 19.333], [2.693, 8.155, 16.497], [4.89, 7.178, 22.8], [1.593, 8.357, 18.831], [4.891, 1.928, 22.796], [10.14, 1.885, 24.754], [1.393, 9.903, 22.995], [3.143, 0.517, 23.28], [1.39, 7.18, 22.805], [0.998, 6.274, 15.178], [1.446, 1.216, 20.723], [8.395, 8.43, 24.386], [4.95, 4.43, 17.418], [3.142, 9.579, 24.808], [1.39, 1.93, 22.798], [4.892, 3.178, 24.381], [10.145, 9.577, 24.811], [10.141, 7.135, 24.764], [3.185, 7.118, 18.159], [10.143, 5.768, 23.289], [4.592, 3.539, 21.013], [1.392, 3.18, 24.384], [6.645, 0.515, 23.28], [3.142, 5.768, 23.288], [8.476, 9.829, 20.667], [2.693, 2.862, 20.491], [10.182, 5.519, 20.862], [3.16, 0.167, 21.122], [9.964, 2.139, 18.396], [4.956, 10.068, 20.266], [8.243, 4.748, 20.495], [6.643, 4.326, 24.809], [3.29, 0.206, 17.723], [1.137, 3.187, 15.151], [6.596, 5.806, 21.193], [1.636, 5.868, 18.925], [10.143, 4.326, 24.812], [10.396, 7.116, 18.822], [3.141, 4.326, 24.811], [5.185, 6.503, 17.812], [7.905, 3.931, 15.303], [5.745, 0.073, 18.356], [9.574, 6.938, 15.628], [3.798, 2.692, 16.972], [7.995, 8.248, 15.678], [1.806, 8.088, 14.65], [1.705, 10.151, 15.301], [10.312, 8.438, 14.399], [0.773, 1.353, 14.622], [6.718, 8.714, 20.2], [6.67, 0.441, 21.151], [4.72, 1.144, 17.216], [0.84, 3.413, 17.914], [10.02, 5.759, 17.198], [9.413, 0.765, 14.211], [8.87, 3.011, 16.375], [8.444, 0.707, 19.149], [1.588, 1.248, 12.858], [9.499, 8.357, 19.98], [8.806, 5.26, 14.576], [6.73, 3.321, 20.973], [0.945, 0.697, 18.876], [1.436, 4.477, 20.454], [6.105, 2.506, 17.637], [9.195, 9.808, 15.511], [6.877, 1.952, 19.503]]}, "structure_after_r2SCAN": {"cell_angstrom": [10.5, 10.5, 30.0], "elements": "O Si O O O O Si O O O Si O O Si O O Si Si Si O O Si O O O Si Si O Si O O O Si O O Si Si O O Si O Si O Si O O O O Si Si O O Si O O Si O O Si O O O O O O O Si O O O Si O O O Hf O O O O O Hf O O Hf O O Hf O O O Hf O O O Hf O O O Hf O Hf O O O O O O O O O O O Hf O O Hf Hf Hf O O Hf O O Hf Hf Hf Hf Hf Hf Hf O O O Hf Hf Hf O O O O O O Hf O O Tc O Sn O O Sn O O Sn O O Tc O O O O O O O O O O Sn O Sn Sn", "tags": "010010001011001101110100101100110100100110001000000100100001011101101111112212221112112212212112212111222112122222112122222121222111111121111212111111111111111111111111111", "positions_angstrom": [[7.891, 5.193, 6.327], [9.304, 1.829, 10.379], [6.822, 0.282, 8.057], [1.609, 0.13, 8.008], [1.915, 1.41, 10.262], [0.536, 1.276, 5.886], [8.693, 3.921, 6.991], [8.406, 7.182, 8.028], [3.456, 9.205, 11.842], [0.491, 7.145, 7.921], [8.866, 4.701, 10.091], [7.787, 1.764, 9.868], [2.058, 3.404, 5.377], [9.74, 7.282, 8.967], [9.735, 6.097, 10.107], [7.001, 8.817, 9.903], [4.563, 2.6, 8.266], [2.284, 8.179, 11.468], [3.677, 4.031, 10.782], [7.353, 5.042, 10.545], [5.439, 8.671, 7.76], [9.84, 9.376, 11.151], [3.94, 5.146, 5.239], [1.858, 6.798, 5.648], [2.919, 5.108, 9.847], [4.308, 0.776, 5.937], [5.986, 5.844, 10.874], [0.827, 8.916, 11.634], [6.03, 9.64, 8.911], [7.02, 7.79, 5.854], [6.027, 9.706, 12.167], [4.086, 1.153, 11.945], [7.302, 1.797, 8.323], [9.781, 8.75, 9.648], [4.41, 7.724, 5.493], [0.564, 7.515, 6.324], [7.011, 8.576, 11.509], [9.622, 7.086, 5.697], [4.414, 2.258, 5.188], [2.551, 1.709, 11.747], [9.66, 0.505, 11.25], [1.221, 1.483, 8.81], [6.127, 2.892, 8.364], [3.434, 6.524, 5.974], [4.956, 4.747, 11.517], [3.928, 3.719, 7.311], [5.436, 10.142, 5.58], [4.317, 1.161, 7.529], [8.194, 6.815, 6.448], [3.628, 3.622, 5.722], [8.135, 2.38, 7.039], [2.335, 7.073, 12.674], [0.884, 2.815, 6.306], [3.536, 6.479, 7.584], [10.134, 1.601, 9.018], [1.424, 10.497, 6.386], [8.848, 4.271, 8.552], [2.868, 0.084, 5.649], [5.616, 8.594, 6.144], [9.481, 3.393, 10.916], [0.703, 9.109, 6.067], [6.426, 7.089, 11.833], [2.712, 3.332, 11.874], [4.879, 10.259, 9.864], [10.112, 3.799, 6.218], [4.072, 2.817, 9.773], [3.543, 6.462, 9.203], [1.507, 2.741, 7.823], [5.13, 6.485, 9.638], [8.563, 8.727, 11.959], [4.638, 10.221, 11.473], [2.658, 7.615, 9.98], [8.148, 2.549, 18.691], [-0.083, 2.046, 20.097], [9.912, -0.323, 23.0], [8.165, 9.061, 22.713], [9.942, -0.489, 20.96], [6.413, 8.739, 24.525], [8.164, 6.337, 22.521], [8.16, 1.087, 22.514], [1.006, 3.995, 16.285], [4.627, 0.916, 19.56], [7.798, 5.376, 18.867], [4.662, 7.591, 24.102], [2.936, 4.498, 16.604], [2.952, 4.386, 20.926], [1.161, 7.593, 24.106], [1.161, 3.814, 22.716], [9.998, 7.794, 16.798], [4.662, 9.062, 22.71], [8.161, 2.338, 24.1], [10.001, -0.004, 16.478], [8.163, 3.812, 22.713], [5.962, 3.745, 15.384], [5.929, 6.107, 19.325], [2.913, 1.046, 24.469], [2.917, 6.297, 24.478], [7.272, 2.469, 13.263], [6.412, 4.926, 23.004], [4.088, 7.353, 19.24], [1.112, 9.013, 17.224], [4.672, -0.172, 15.5], [4.66, 3.814, 22.714], [6.409, 6.298, 24.473], [6.411, 1.046, 24.467], [4.758, 3.701, 19.026], [2.496, 7.442, 16.254], [4.658, 6.338, 22.518], [1.321, 7.479, 18.542], [4.66, 1.087, 22.513], [9.908, 1.045, 24.472], [1.161, 9.062, 22.713], [2.912, -0.323, 22.998], [1.159, 6.34, 22.523], [0.765, 5.631, 14.927], [1.236, 0.388, 20.487], [8.163, 7.59, 24.104], [4.702, 3.626, 17.096], [2.911, 8.739, 24.526], [1.158, 1.09, 22.516], [4.66, 2.338, 24.099], [9.914, 8.737, 24.529], [9.909, 6.295, 24.482], [2.96, 6.321, 17.874], [9.911, 4.928, 23.007], [4.373, 2.722, 20.711], [1.16, 2.34, 24.102], [6.414, -0.325, 22.998], [2.911, 4.928, 23.006], [8.229, 9.04, 20.41], [2.467, 2.034, 20.198], [9.967, 4.751, 20.474], [2.938, -0.663, 20.842], [9.743, 1.331, 18.197], [4.719, 9.248, 19.972], [8.001, 3.893, 20.22], [6.411, 3.486, 24.527], [3.094, -0.702, 17.7], [0.824, 2.597, 14.952], [6.352, 4.944, 20.898], [1.412, 5.007, 18.605], [9.911, 3.486, 24.529], [10.101, 6.216, 18.673], [2.91, 3.486, 24.529], [5.005, 5.668, 17.504], [7.5, 3.337, 14.664], [5.6, -0.712, 18.059], [9.338, 6.327, 15.376], [3.494, 1.857, 16.843], [7.762, 7.649, 15.336], [1.589, 7.444, 14.44], [1.506, 9.503, 15.135], [10.123, 7.8, 14.135], [0.616, 0.738, 14.465], [6.479, 7.885, 19.939], [6.417, -0.377, 20.86], [4.397, 0.322, 17.068], [0.495, 2.68, 17.634], [9.738, 5.103, 16.922], [9.317, 0.109, 13.922], [8.402, 2.415, 15.749], [8.215, -0.096, 18.878], [1.61, 1.012, 12.812], [9.243, 7.6, 19.667], [8.364, 4.83, 14.292], [6.496, 2.469, 20.66], [0.731, -0.099, 18.631], [1.227, 3.651, 20.156], [5.849, 1.714, 17.326], [9.003, 9.173, 15.223], [6.632, 1.127, 19.164]]}, "run_times": ["melt and quench of 2 cells with the learned potential PET-MAD, 64 runs (171 atoms): 4,347 to 7,940 s each on 4 vCPUs (AMD EPYC).", "r²SCAN relaxation, 126 runs (171 atoms): 133 to 1,594 s each on 16 vCPUs (AMD EPYC, Intel Xeon).", "HSE06 single point, 4 runs (171 atoms): 742 to 1,314 s each on 16 vCPUs (AMD EPYC)."]}